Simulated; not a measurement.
{"formula": "CrAsO4", "space_group": "Pnma", "property": "relaxed structure and formation energy", "method": {"name": "r²SCAN+U (U = 1 eV on Cr)", "program": "dft", "known_error": "On oxides and halides with a U in our tests, it missed measured formation enthalpies by 0.03 eV per atom and volumes by 1% on average. Its competing phases and elements may have used any of our builds. Put on one zero, their energies agreed within 0.13 meV per atom in nine of ten, but about one magnetic run in fifty ended in another state."}, "notes": ["A learned potential took the relaxation's first steps, and DFT finished it. No distortion of lower symmetry was looked for, except any that an order of spins or orbitals brings, so the crystal may be unstable against one.", "The hull is built from a list of measured and predicted phases of these elements, in the same method. Most of those were relaxed by a learned potential and then loosely by DFT, which in a few left the potential's cell as it was.", "The energies of the metals with a U, and of O₂, F₂ and Cl₂, each have a shift that is fitted to measured formation enthalpies.", "A label such as O1 counts that element's sites, in the structure's order.", "The formation energy is relative to Cr's fitted energy, black As (not its usual form) and O₂'s fitted energy.", "A real form can lie above another if it is made at high pressure or temperature. DFT can also misrank two forms, as r²SCAN puts rutile above anatase, and hcp Co above bcc.", "In our tests on oxides, the gap in r²SCAN with a U missed measured ones by 0.5 eV on average, and was about as often too wide as too narrow.", "r²SCAN+U can choose the wrong magnetic order, or give one to a crystal that really has none."], "caution": "Some of these results are doubtful; see the notes after them.", "structure": {"cell": {"a": 8.991, "b": 6.28, "c": 4.778}, "sites": [["Cr", "4a", 0, 0, 0], ["As", "4c", 0.1807, 0.25, 0.4775], ["O", "4c", 0.1144, 0.25, 0.8162], ["O", "4c", 0.3707, 0.25, 0.4125], ["O", "8d", 0.1253, 0.0246, 0.3267]], "relaxed_in": "r²SCAN+U (U = 1 eV on Cr)", "before_relaxation": {"source": "a calculated one from the Materials Project", "space_group": "Pnma", "cell": {"a": 9.012, "b": 6.264, "c": 4.769}, "sites": [["Cr", "4a", 0, 0, 0], ["As", "4c", 0.1819, 0.25, 0.4776], ["O", "4c", 0.1139, 0.25, 0.8175], ["O", "4c", 0.3718, 0.25, 0.4087], ["O", "8d", 0.1262, 0.0224, 0.3259]]}}, "values": {"formation_energy_eV_per_atom": -1.817, "energy_above_hull_meV_per_atom": 19, "band_gap_eV": 2.35, "gap_is_direct": false, "least_direct_gap_eV": 2.43, "density_g_per_cm3": 4.7, "volume_Å3_per_atom": 11.24, "magnetic_order": "ferromagnetic", "kind_of_order_is_decided_in_this_method": false, "net_moment_μB_per_formula_unit": 3.0, "dimensions_of_bonding": 3, "is_polar": false, "nearest_neighbours_Å": {"As–O": 1.66, "Cr–O": 1.93}, "neighbours": {"Cr": "6 O (2 at 1.93, 2 at 2.00 and 2 at 2.07 Å) [CrO₆ octahedron, angles 77 to 103°]", "As": "4 O (2 at 1.66, 1 at 1.73 and 1 at 1.74 Å) [AsO₄ tetrahedron, angles 103 to 121°]", "O1": "1 As at 1.73 Å and 2 Cr at 2.07 Å", "O2": "1 As at 1.74 Å and 2 Cr at 2.00 Å", "O3": "1 As at 1.66 Å and 1 Cr at 1.93 Å (As–O–Cr 126°)"}, "shortest_distances_of_other_pairs_Å": {"Cr–Cr": 3.14}, "lowest_mixture_of_other_formulas": [{"formula": "Cr2AsO6", "space_group": "P2_1", "share_of_atoms": 0.75, "formation_energy_eV_per_atom": -1.924, "structure_is_from": "our own calculations"}, {"formula": "AsO2", "space_group": "Pnma", "share_of_atoms": 0.25, "formation_energy_eV_per_atom": -1.337, "structure_is_from": "the Materials Project"}], "energy_above_that_mixture_meV_per_atom": -40}, "measured": ["Measured on CrAsO4 (phase not stated): formation enthalpy -1062.1 kJ/mol (298.15 K).", "Measured on CrAsO4 (phase not stated): formation enthalpy -1062.1 kJ/mol, or -1.8347 eV/atom (298.15 K)."], "notes_on_the_results": {"notes": ["Another state ties with parallel spins, which are shown by convention.", "Through its 6 O, Cr shares edges with 2 Cr, and corners with 6 As. Through its 4 O, As shares corners with 6 Cr.", "The crystal lies 19 meV per atom above another structure of this formula, one from our own calculations in space group Pbcn. That structure has a formation energy of −1.836 eV per atom and 9.6 Å³ per atom, and is listed with 24 atoms in its primitive cell. On its own mesh of k-points, that structure's gap is 2.9 eV in r²SCAN+U (a full calculation may find another magnetic order, and a gap that differs by about 1 eV).", "The relaxed crystal is itself among the listed phases, and the Materials Project or the COD lists a sample in its space group.", "The magnetic order is undecided, since the lowest states are too close to rank with confidence.", "The gap depends on the order: in r²SCAN+U and on the same k-points, another state, with opposed spins and no net moment, has a gap that is 0.28 eV wider.", "Occupations of the d shells' natural orbitals, out of 1 for each spin, with U = 1 eV on Cr: Cr, majority 0.98 × 2, 0.97, 0.31, 0.27 and minority 0.24, 0.21, 0.10, 0.08, 0.05.", "The band gap is indirect, from a point near k = (0, 0, 0.44) to the zone-boundary point k = (0.5, 0, 0.5). Both edges of the gap belong to the majority spin. The least direct gap within one spin lies at the zone-boundary point k = (0.5, 0, 0.5). Here k is in the reciprocal axes of the conventional cell."]}, "run_times": {"relaxation_and_ground_state": ["r²SCAN+U single point, 14 runs: from 11 s (24 atoms, 36 k-points, light settings) to 2.5 min (48 atoms, 72 k-points, spin-polarised) on 4 vCPUs, summing to 9.4 min.", "r²SCAN+U single point, 11 runs (spin-polarised, light settings): from 8 s (24 atoms, 36 k-points) to 19 s (48 atoms, 24 k-points) on 16 vCPUs (AMD EPYC), summing to 2.6 min.", "r²SCAN+U relaxation (24 atoms, 36 k-points, spin-polarised, 6 steps): 34 s on 4 vCPUs (Intel Xeon 6975P-C).", "r²SCAN+U relaxation, 2 runs (24 atoms, 144 k-points, spin-polarised): 22 s (4 steps) and 39 s (5 steps) on 16 vCPUs (AMD EPYC).", "r²SCAN+U single point with band energies, 3 runs (24 atoms, 144 k-points, spin-polarised): from 38 s (bands at 14 k-points) to 1.9 min (bands at 32 k-points) on 4 vCPUs (Intel Xeon), summing to 4.0 min.", "Together these used 1.9 vCPU-hours."]}}